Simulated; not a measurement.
{"formula": "NaMgHgF5", "space_group": "C2/c", "property": "relaxed structure and formation energy", "method": {"name": "r²SCAN", "program": "dft", "known_error": "On oxides and halides in our tests, it missed measured formation enthalpies by 0.07 eV per atom and volumes by 1% on average. Its competing phases and elements may have used any of our builds. Put on one zero, their energies agreed within 0.13 meV per atom in nine of ten, but about one magnetic run in fifty ended in another state."}, "notes": ["The values with spin–orbit coupling rest on a further run, with no atom moved. All the others leave it out.", "The hull is built from a list of measured and predicted phases of these elements, in the same method. Most of those were relaxed by a learned potential and then loosely by DFT, which in a few left the potential's cell as it was.", "A label such as F1 counts that element's sites, in the structure's order.", "The formation energy is relative to bcc Na, hcp Mg, solid Hg and F₂ molecules.", "Our list of phases has no other structure of this formula, so none was compared.", "The gap of a halide in r²SCAN is typically 25 to 35% too narrow, by our tests.", "With spin–orbit coupling a gap in r²SCAN is usually too narrow, so it needn't be nearer the real one than the gap without."], "caution": "Some of these results are doubtful; see the notes after them.", "structure": {"cell": {"a": 8.102, "b": 9.436, "c": 7.766, "beta": 128.67}, "sites": [["Na", "4e", 0, 0.3432, 0.25], ["Mg", "4a", 0, 0, 0], ["Hg", "4e", 0, 0.7116, 0.25], ["F", "4e", 0, 0.9584, 0.25], ["F", "8f", 0.0503, 0.208, 0.511], ["F", "8f", 0.1936, 0.4708, 0.7915]], "relaxed_in": "r²SCAN", "before_relaxation": {"source": "a calculated one from the Alexandria database", "space_group": "C2/c", "cell": {"a": 7.272, "b": 9.47, "c": 7.927, "beta": 113.41}, "sites": [["Na", "4e", 0, 0.3459, 0.25], ["Mg", "4a", 0, 0, 0], ["Hg", "4e", 0, 0.7096, 0.25], ["F", "4e", 0, 0.9618, 0.25], ["F", "8f", 0.0269, 0.2124, 0.4888], ["F", "8f", 0.2026, 0.4751, 0.8888]]}}, "values": {"formation_energy_eV_per_atom": -2.713, "energy_above_hull_meV_per_atom": 88, "cohesive_energy_eV_per_atom": 3.67, "band_gap_eV": 3.17, "gap_is_direct": false, "least_direct_gap_eV": 3.24, "density_g_per_cm3": 4.91, "volume_Å3_per_atom": 14.49, "magnetic_order": "none", "formation_energy_with_spin_orbit_eV_per_atom": -2.707, "band_gap_with_spin_orbit_eV": 3.03, "least_direct_gap_with_spin_orbit_eV": 3.05, "dimensions_of_bonding": 3, "is_polar": false, "nearest_neighbours_Å": {"Mg–F": 1.96, "Hg–F": 2.21, "Na–F": 2.21}, "neighbours": {"Na": "6 F (2 at 2.21, 2 at 2.24 and 2 at 2.92 Å)", "Mg": "6 F (2 at 1.96, 2 at 1.98 and 2 at 2.00 Å) [MgF₆ octahedron, angles 84 to 96°]", "Hg": "5 F (2 at 2.21, 2 at 2.27 and 1 at 2.33 Å)", "F1": "2 Mg at 1.98 Å (157° apart) and 1 Hg at 2.33 Å", "F2": "1 Mg at 2.00 Å, 2 Na at 2.21 and 2.92 Å and 1 Hg at 2.27 Å", "F3": "1 Mg at 1.96 Å, 1 Hg at 2.21 Å and 1 Na at 2.24 Å"}, "shortest_distances_of_other_pairs_Å": {"Mg–Hg": 3.34, "Na–Hg": 3.48, "Hg–Hg": 3.51, "Na–Mg": 3.54, "Na–Na": 3.86, "Mg–Mg": 3.88}, "lowest_mixture_of_other_formulas": [{"formula": "NaMgF3", "space_group": "Pnma", "share_of_atoms": 0.625, "formation_energy_eV_per_atom": -3.513, "structure_is_from": "the Materials Project"}, {"formula": "HgF2", "space_group": "Fm-3m", "share_of_atoms": 0.375, "formation_energy_eV_per_atom": -1.614, "structure_is_from": "the Materials Project"}], "energy_above_that_mixture_meV_per_atom": 88}, "notes_on_the_results": {"notes": ["DFT reaches this structure both by itself and after a learned potential has taken the relaxation's first steps. No distortion of lower symmetry was looked for, except any that an order of spins or orbitals brings, so the crystal may be unstable against one.", "The crystal's relaxation moved far from the starting structure.", "Through its 6 F, Na shares edges with 2 Na, 2 Mg and 1 Hg, and corners with 2 Mg and 4 Hg. Through its 6 F, Mg shares edges with 2 Na and 2 Hg, and corners with 2 Na, 2 Mg (Mg–F–Mg 157°) and 2 Hg. Through its 5 F, Hg shares edges with 1 Na and 2 Mg, and corners with 4 Na and 2 Mg.", "No moments survive from a start with parallel spins.", "The band gap is indirect, from the zone-boundary point k = (0.5, 0.5, 0) to Γ. The least direct gap lies at Γ. Here k is in the reciprocal axes of the conventional cell."]}, "run_times": {"relaxation_and_ground_state": ["The learned potential PET-MAD, first guess at the structure, which DFT may not use (16 atoms): 14 s on 4 vCPUs (AMD EPYC).", "r²SCAN single point, 3 runs (16 atoms): from 9 s (36 k-points) to 20 s (45 k-points, spin-polarised) on 4 vCPUs (Intel Xeon), summing to 48 s.", "r²SCAN single point (16 atoms, 160 k-points): 10 s on 16 vCPUs (Intel Xeon).", "r²SCAN relaxation (16 atoms, 45 k-points, 7 steps): 11 s on 16 vCPUs (Intel Xeon).", "r²SCAN relaxation, 2 runs (16 atoms): 10 s (32 k-points, 2 steps) and 27 s (30 k-points, 10 steps) on 4 vCPUs (Intel Xeon).", "r²SCAN single point with band energies (16 atoms, 45 k-points, bands at 90 k-points): 13 s on 16 vCPUs (Intel Xeon).", "r²SCAN single point with band energies (16 atoms, 45 k-points, bands at 27 k-points): 13 s on 4 vCPUs (Intel Xeon).", "r²SCAN+SOC single point with band energies, 2 runs (16 atoms, 36 k-points): 10 s (bands at 12 k-points) and 13 s (with a search for the band edges over many further k-points) on 16 vCPUs (Intel Xeon).", "Together these used 23 vCPU-minutes."]}}